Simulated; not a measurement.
{"formula": "Li2ZnCl4", "space_group": "Pnma", "property": "electronic permittivity and Born charges", "method": {"name": "HSE06 perturbation theory, with the ions held, on the structure from r²SCAN", "program": "dft", "known_error": "In our tests of HSE06 on 19 crystals without moments, the electronic permittivity was typically 2% from the measured one, and at worst 35% too low."}, "notes": ["The indices and the reflectance, at normal incidence, hold well below the gap and above the vibrations, and the polarisability is by Clausius and Mossotti's relation. A single permittivity is a mean over directions, and the single index and the reflectance follow from the mean electronic permittivity. The principal indices are listed lowest first, and the birefringence is their spread.", "Tensors have x along a and y in the plane of a and b, and a Born tensor is that of the atom at its site's listed position, with a row for each direction of the field. An element's sites are numbered in the structure's order.", "The structure's stability wasn't tested in HSE06.", "The remaining notes are on the crystal's structure and ground state.", "The gap of a halide in r²SCAN is typically 25 to 35% too narrow, by our tests."], "caution": "Some of these results are doubtful; see the notes after them.", "values": {"electronic_permittivity": 2.8, "refractive_index": 1.67, "principal_refractive_indices": [1.658, 1.665, 1.697], "birefringence": 0.04, "reflectance_below_the_gap": 0.063, "electronic_polarisability_Å3_per_formula_unit": 12.8, "electronic_permittivity_tensor": [[2.75, 0, 0], [0, 2.77, 0], [0, 0, 2.88]], "born_charges_e": [{"site": "Li1", "mean": 1.17, "tensor": [[1.04, -0.15, 0.05], [-0.12, 1.2, -0.09], [-0.03, 0.03, 1.26]]}, {"site": "Li2", "mean": 1.24, "tensor": [[1.34, 0, 0.03], [0, 1.21, 0], [-0.03, 0, 1.17]]}, {"site": "Zn", "mean": 1.91, "tensor": [[1.75, 0, -0.01], [0, 1.86, 0], [0, 0, 2.13]]}, {"site": "Cl1", "mean": -1.07, "tensor": [[-1.36, 0, -0.03], [0, -0.85, 0], [0.02, 0, -1.01]]}, {"site": "Cl2", "mean": -1.07, "tensor": [[-0.82, 0, -0.01], [0, -0.83, 0], [-0.01, 0, -1.57]]}, {"site": "Cl3", "mean": -1.09, "tensor": [[-0.98, 0.21, 0.04], [0.24, -1.3, -0.04], [0.02, 0.01, -0.99]]}]}, "structure": {"cell": {"a": 12.722, "b": 7.383, "c": 6.082}, "sites": [["Li", "4a", 0, 0, 0], ["Li", "4c", 0.2311, 0.25, 0.4943], ["Zn", "4c", 0.4113, 0.25, 0.9166], ["Cl", "4c", 0.074, 0.25, 0.7462], ["Cl", "4c", 0.411, 0.25, 0.2837], ["Cl", "8d", 0.1657, 0.5071, 0.2509]], "relaxed_in": "r²SCAN", "starting_structure": "a measured one from the Crystallography Open Database"}, "ground_state": {"method": "r²SCAN", "program": "dft", "energy_above_hull_meV_per_atom": 0, "magnetic_order": "none"}, "notes_on_the_results": {"notes": ["Those differ slightly, which adds to the error of any difference between the runs, and can by itself fail a check.", "The field's k-mesh was a little too coarse. So HSE06's response is corrected by two thirds of the change that r²SCAN shows from that mesh to a converged one, since HSE06's electronic permittivity changed by about that share in our tests. Uncorrected, the mean electronic permittivity is 2.78."]}, "run_times": {"this_property": ["HSE06 single point (28 atoms, 4 k-points): 18 s on 16 vCPUs (Intel Xeon).", "HSE06 DFPT permittivity and Born charges with their ground state (28 atoms, 4 k-points): 14 min on 16 vCPUs (Intel Xeon).", "r²SCAN DFPT permittivity and Born charges with their ground state (28 atoms, 4 k-points): 62 s on 16 vCPUs (Intel Xeon).", "r²SCAN DFPT permittivity and Born charges with their ground state (28 atoms, 18 k-points, further k-points of its own for the field's response): 18 s on 16 vCPUs (AMD EPYC).", "Together these used 4.2 vCPU-hours."]}}